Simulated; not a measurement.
{"step": "SiHN(C(CH3)(NCH(CH3)2))(CH(CH3)2)* → iPr-amd* + SiH*", "abbreviations": {"iPr-amd": "N,N'-diisopropylacetamidinate, C8H17N2"}, "face": "NiSi(111)", "about": "Part of a network of reactions for the thermal atomic layer deposition of NiSi on itself. The slab was cut from the crystal at rev-vdW-DF2's lattice (a = 5.156, b = 3.364, c = 5.600 Å), and is 8.2 Å thick, with its lowest 57% of atoms held and Ni and Si outermost. In rev-vdW-DF2 it had the lowest surface energy, by only 1 to 3%, of 39 endings of 9 low-index faces that aren't polar, each in its smallest cell, at chemical potentials midway between those of the film's equilibria with its two neighbouring solids. In rev-vdW-DF2's tests of this slab with Cl, CO and an adatom, a finer k-mesh than the energies' moved an energy of adsorption by up to 0.01 eV (0.8%), a wider cell (where the site was the same) by 0.009 eV (0.7%), and more held layers by 0.03 eV (2.3%), where the percentages are of those energies' mean size.", "method": "Plane-wave PAW DFT in our DFT code. rev-vdW-DF2 made the structures and vibrations, from starts that learned potentials proposed, and r²SCAN+rVV10, optB88-vdW and RPBE are single points on those structures. optB88-vdW is close kin to rev-vdW-DF2, so their agreement shows little, and RPBE has no dispersion, so it binds large fragments too weakly. A star marks what is adsorbed. Each fragment is alone in its cell on a clean face, where a film that grows is crowded and rough. Energies are electronic, with no zero-point energy unless they say so. The slab is Ni56Si64, with its lowest 68 atoms held, in a cell of 1.54 nm² by 27.5 Å, with a dipole correction. Its k-mesh is 2×2 shifted for structures and 3×3 shifted for energies, which are extrapolated from a Gaussian smearing of 0.2 eV. Each energy had a search for lower electronic states. rev-vdW-DF2's also tested for a magnet, and the other methods have spin only where it found one. Wavenumbers are with the slab held still, so by the reduced mass the stretch of a bond to one of its atoms is too low, by up to about half where that atom is much the lighter. Reactants and products are each at their lowest found, and apart, from runs that aren't among those timed here. Atoms count as bonded within 1.22 times the sum of their covalent radii plus 0.1 Å, and hollows of different stacking aren't told apart.", "search": "The learned potential PET-MAD began 18 scans and 40 guesses with the bonds half made, and refined the lowest, which it also tried at 24 other places. Another learned potential climbed from 32 copies of the lowest tops. DFT tried 4 of the lowest paths, and a lower one may exist. Moves between sites and conformers are taken to be faster than the step. One calculator jumped between all these structures, which is the likely cause of any warning on its trajectory's energy.", "known_errors": ["Against 15 barriers of small molecules on Ru, Rh, Ir and NiAl, derived from measurements (three are those of functionals that match molecular beams, one of them RPBE), the mean absolute error was 0.41 eV (46% of the mean size) in rev-vdW-DF2, 0.50 (55%) in r²SCAN+rVV10, 0.35 (39%) in optB88-vdW and 0.16 (18%) in RPBE. On average rev-vdW-DF2 put the 7 from the gas 0.56 eV (77%) too low, the 5 splittings on the surface 0.29 eV (31%) too low and the 3 recombinations 0.28 eV (22%) too high. In rev-vdW-DF2, 29 differences between them of over 0.2 eV (0.87 on average) were 58% off, and 86% had the right sign. So rev-vdW-DF2 missed our pass mark (0.2 eV and 25%, with differences under 50% off and 85% right in sign). RPBE met it. Trends between faces are barely tested. No measured case had a halogen, a precursor or a large ligand, or was on Mo or a silicide.", "A random 162 steps were searched again on PET-MAD alone, about three times as hard and from another seed. In rev-vdW-DF2 its top was over 0.1 eV lower (about 14% of a typical barrier) in 24, and that much higher in 11. Only 10 of the lower ones were converged saddles that lead to the products, and those were at most 0.5 eV lower.", "As a test of the program alone, VASP made r²SCAN+rVV10 single points on the same structures for 1099 steps of smaller fragments without spin. Its barriers differed from our DFT code's by a mean 0.004 eV (0.6% of their mean size), and by at most 0.03."], "outcome": "The top is a saddle that was converged on DFT's forces, with a negative curvature along its mode. DFT relaxations from its two sides gave the structures before and after it. Those could stop at 0.05 eV/Å, so either may be a shelf and no true minimum.", "top_above_the_reactants_eV": {"rev-vdW-DF2": 0.47, "r²SCAN+rVV10": 0.5, "optB88-vdW": 0.47, "RPBE": 0.67, "range": "0.20 eV, 38% of their mean size (0.03 eV without RPBE)"}, "reaction_energy_eV": {"rev-vdW-DF2": -0.76, "r²SCAN+rVV10": -0.86, "optB88-vdW": -0.76, "RPBE": -0.53, "range": "0.33 eV, 45% of their mean size (0.10 eV without RPBE)", "signs": "agree"}, "rates": {"about": "By transition-state theory, at kT/h over the highest in free energy of the top and the two sides, with no tunnelling, diffusion or count of equivalent paths. Where two fragments meet, a constant is per site, and is to be multiplied by both coverages. The adsorbate's atoms vibrate harmonically on a rigid slab, with imaginary modes and those under 50 cm⁻¹ raised to that, which understates the entropy of what is loosely bound.", "°C": [200, 300, 400], "forward": {"rev-vdW-DF2_zero_point_change_to_the_top_eV": -0.02, "rev-vdW-DF2_prefactor_over_the_top_at_300_°C_per_s": "1.4e+12", "log10_rate_constant_per_s": {"rev-vdW-DF2": [7.4, 8.2, 8.8], "r²SCAN+rVV10": [7.0, 7.9, 8.6], "optB88-vdW": [7.4, 8.2, 8.8], "RPBE": [5.3, 6.5, 7.4], "range": [2.1, 1.7, 1.4], "range_without_RPBE": [0.4, 0.3, 0.2]}}, "backward": {"rev-vdW-DF2_zero_point_change_to_the_top_eV": 0.05, "rev-vdW-DF2_prefactor_over_the_top_at_300_°C_per_s": "4.6e+12", "log10_rate_constant_per_s": {"rev-vdW-DF2": [-0.9, 1.4, 3.1], "r²SCAN+rVV10": [-2.4, 0.2, 2.1], "optB88-vdW": [-1.0, 1.4, 3.1], "RPBE": [-0.6, 1.7, 3.3], "range": [1.8, 1.5, 1.2], "range_without_RPBE": [1.5, 1.2, 1.0]}}}, "in_rev-vdW-DF2": {"apart": {"SiHN(C(CH3)(NCH(CH3)2))(CH(CH3)2)*": "N to 1 Si; Si to 1 Ni and 3 Si", "iPr-amd*": "C to 1 Si; N to 1 Si (×2)", "SiH*": "Si to 2 Ni and 3 Si"}, "along_the_path": {"before": {"eV_against_the_top_on_the_structures_mesh": -0.37, "parting_N17–Si18_Å": 1.84, "bonded": "N to 1 Si; Si to 1 Ni and 2 Si"}, "top": {"eV_against_the_top_on_the_structures_mesh": 0.0, "parting_N17–Si18_Å": 1.96, "bonded": "N to 1 Si; Si to 1 Ni and 2 Si"}, "after": {"eV_against_the_top_on_the_structures_mesh": -0.82, "parting_N17–Si18_Å": 3.35, "bonded": "N to 1 Si; N to 1 Ni; Si to 2 Ni and 3 Si"}}, "at_the_top": {"bonds_to_the_slab_Å": {"N6–Si(s)": [1.89], "Si18–Ni(s)": [2.34], "Si18–Si(s)": [2.35, 2.42]}, "own_bonds_Å": {"C1–C5": 1.51, "C5–N6": 1.32, "N6–C7": 1.5, "C7–C9": 1.54, "C7–C13": 1.53, "C5–N17": 1.38, "N17–Si18": 1.96, "Si18–H19": 1.51, "N17–C20": 1.52, "C20–C22": 1.53, "C20–C26": 1.52}, "bader_charge_e": -0.36, "bader_charges_e": {"C1": 0.02, "C5": 0.96, "N6": -1.36, "C7": 0.29, "C9": 0.01, "C13": 0.02, "N17": -1.24, "Si18": 1.07, "C20": 0.3, "C22": 0.02, "C26": 0.0}, "work_function_eV": {"clean": 4.92, "with_it": 3.58}, "d_band_centre_of_the_bonded_atoms_when_clean_eV": -2.01, "largest_move_of_a_slab_atom_Å": 0.59, "wavenumbers_cm-1": "37 49 55 75 115 121 138 158 171 189 202 206 233 241 244 276 290 303 322 334 356 389 417 442 461 479 492 504 592 656 696 776 808 866 891 906 912 936 937 984 1001 1009 1081 1100 1115 1120 1149 1165 1270 1288 1301 1346 1349 1351 1355 1359 1369 1374 1419 1421 1427 1429 1432 1443 1443 1447 1458 1459 1510 2026 2921 2934 2939 2939 2944 2958 2966 2995 2999 3005 3007 3010 3017 3021 3022 3022 3149", "structure_Å": "C1 0.00 0.00 4.10; H2 -0.94 0.15 4.66; H3 0.67 0.82 4.35; H4 0.46 -0.94 4.46; C5 -0.22 -0.10 2.61; N6 0.17 0.88 1.82; C7 0.68 2.20 2.34; H8 0.81 2.77 1.40; C9 2.06 2.17 3.01; H10 2.02 2.02 4.10; H11 2.70 1.39 2.56; H12 2.55 3.13 2.83; C13 -0.39 2.97 3.12; H14 -1.34 2.98 2.57; H15 -0.56 2.57 4.13; H16 -0.05 4.01 3.22; N17 -0.80 -1.25 2.11; Si18 0.24 -2.45 0.96; H19 0.90 -3.30 2.02; C20 -1.74 -1.90 3.12; H21 -1.21 -1.92 4.08; C22 -3.00 -1.03 3.26; H23 -3.63 -1.13 2.36; H24 -3.59 -1.38 4.12; H25 -2.77 0.03 3.40; C26 -2.15 -3.34 2.85; H27 -2.81 -3.43 1.98; H28 -1.29 -4.02 2.72; H29 -2.71 -3.69 3.73; Si(s) 0.24 0.70 -0.06; Si(s) 1.84 -1.42 -0.42; Si(s) -1.51 -3.53 -0.31; Ni(s) -1.26 -1.07 -0.18"}}, "notes": ["Whatever has over nine atoms other than H is in a wider cell than the rest. Each energy is taken against its own cell's clean slab."], "doubts": ["Some of these results are doubtful; see the notes after them."], "notes_on_the_results": {"doubts": ["SiHN(C(CH3)(NCH(CH3)2))(CH(CH3)2)* moves an atom of the slab by 0.79 Å, so it doesn't simply lie on the face as that was cut.", "On a rigid slab the saddle has no imaginary mode, so its lowest one is left out of the rates."]}, "run_times": ["a search for a fragment's poses with the learned potential PET-MAD (149 atoms): 1,269 s on 16 vCPUs (AMD EPYC).", "a search for a step's saddles with the learned potential PET-MAD (149 atoms): 1,503 s on 16 vCPUs (Intel Xeon).", "rev-vdW-DF2 search for a saddle and its ends in our DFT code, with the learned potential PET-MAD choosing the steps, 2 runs (149 atoms): 1,520 to 3,042 s each on 16 vCPUs (AMD EPYC, Intel Xeon).", "rev-vdW-DF2 relaxation of a slab in our DFT code (120 atoms): 55 s on 16 vCPUs (AMD EPYC).", "rev-vdW-DF2 single point on a slab in our DFT code, with a search for lower electronic states, 3 runs (120 to 149 atoms): 36 to 592 s each on 16 vCPUs (AMD EPYC).", "r²SCAN+rVV10 single point on a slab in our DFT code, with a search for lower electronic states, 2 runs (120 to 149 atoms): 214 to 1,134 s each on 16 vCPUs (AMD EPYC, Intel Xeon).", "optB88-vdW single point on a slab in our DFT code, with a search for lower electronic states, 2 runs (120 to 149 atoms): 69 to 328 s each on 16 vCPUs (AMD EPYC, Intel Xeon).", "RPBE single point on a slab in our DFT code, with a search for lower electronic states, 2 runs (120 to 149 atoms): 54 to 99 s each on 16 vCPUs (AMD EPYC, Intel Xeon).", "searches for saddles and their ends with a learned potential, and not DFT (149 atoms): 13 s on one shared H100.", "rev-vdW-DF2 force constants of an adsorbate by finite differences in our DFT code, 5 runs (149 atoms): 1,191 to 1,555 s each on 16 vCPUs (AMD EPYC, Intel Xeon)."]}